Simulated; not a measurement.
{"film": "amorphous In–Ga–Zn oxide (In:Ga:Zn = 2:3:1)", "defect": "one added H", "method": "Plane-wave PAW DFT in VASP 6.6.1, with the potentials In_d, Ga_d_GW, Zn, O and H, at 450 eV, in a periodic amorphous cell of about 72 metal atoms, made self-consistent at the one k-point (¼, ¼, ¼). Each run begins with a rough one in PBEsol, which in a charged cell gives a BRMIX warning, as it starts from neutral atoms. Every run is a single point at a structure that r²SCAN relaxed in our DFT code, in a cell that a learned potential had quenched. A defect's structure is a minimum from a search about one site. It needn't be the lowest there, nor its charge the stable one. The cell has one defect for about 100 O, and a uniform background cancels any charge. Its O are matched to the perfect film's by the least movement, which also names any vacant site, and a distance from the defect is from the nearest of that site and its H. r²SCAN and LAK are meta-GGAs, and HSE06 is a screened hybrid. A shift is a core electron's binding energy, as XPS sees it, less its element's mean in the perfect cell. An initial-state shift has no hole, and is that of the depth of r²SCAN's 1s level, for the metals too. A shift with the hole comes from the cost in total energy of taking an electron from one atom's O 1s, In 3d, Ga 2p or Zn 2p shell and out of the cell, while the valence electrons relax, without spin, and the atoms and the other core electrons are held. That cost less the 1s level's depth is set against its mean over eight O, or two atoms of that metal, drawn at random from the perfect cell, and the difference is added to the initial-state shift. A defect's cell is aligned with the perfect one on the levels of the half of the atoms that lie furthest from the defect. The atoms described are any hydroxyl's O, the nearest metal to any H on metal and, where electrons are trapped, the nearby metal or pair of metals whose spheres gain most s electrons in r²SCAN. Beside an H, those must also match the metals that hold the electrons in our DFT code. If that leaves no O or no metal, the most changed one is added, which is that within 4 Å whose 1s level the defect moves most, up or down. In, Ga and Zn count as bonded to O within 2.65, 2.35 and 2.5 Å, and to H within 2.45, 2.2 and 2.25, and H to O within 1.3.", "film's_making": "The film is modelled by 8 cubic, periodic and stoichiometric cells of 174 atoms, with no surface and no hydrogen of their own. A learned potential cooled each from a melt, at 10 K/ps from 1,900 to 700 K, at no pressure. r²SCAN relaxed the cells to zero pressure, though a cube keeps a shear stress of about 1 GPa, and aged them: it put a vacancy (neutral, and +2) or a proton at each O, or a hydride beside each metal atom, relaxed, undid that and relaxed again, and kept any form that was over 0.04 eV lower with no O–O or metal–metal bond. A wider search can still find lower ones. A sputtered or ALD film isn't made so, and its structure may differ.", "known_errors": "An initial-state shift can have the wrong sign beside a defect: in our first 450 or so defects, r²SCAN's hole added 0.4 to 1.0 eV at a hydroxyl, and took 0.3 to 1.0 eV from a metal with trapped electrons, 0.2 ± 0.1 from a hydride's metal and 0.1 ± 0.2 from an O beside a vacancy. Beside a charged defect that was alone, with no free carriers, the shifts would be roughly 0.2 eV higher for each positive charge and lower for each negative one, which can be 100% of them, and that isn't added. The few drawn atoms leave the zero of the shifts with a hole unsure by about 0.04 eV, or 8% of a shift of 0.5 eV. In five defects' cells, a cutoff of 600 eV or four k-points moved r²SCAN's shifts by at most 0.01 eV, or 2% of their mean size. Between gases, such shifts were within about 5% of those of PySCF with all electrons, though each metal had only two or three gases. No larger cell was tried, and no second code has repeated a film.", "lab_check": "Against hydroxyls' measured O 1s shifts in eight crystalline hydroxides and oxyhydroxides, r²SCAN's were 14% (0.16 eV) off on average, mostly too small, which passes our bar of 25%. LAK's and HSE06's were 12% off. In amorphous InGaZnO₄, ZnGa₂O₄ and ZnAl₂O₄, seven separations of O 1s from a metal's line, less the same in that metal's own oxide, were 92% (0.23 eV) off in r²SCAN, which misses that bar, though the sources themselves scatter by 0.1 to 0.3 eV. The shifts of metal–metal bonds in GaSe and InSe had the right sign and were 33% too small, but are too few for a test. No shift at a vacancy or a hydride was checked.", "series": "XPS shifts: added H atoms in amorphous In–Ga–Zn oxide (In:Ga:Zn = 2:3:1)", "cell": {"name": "cell 2, site 132", "atoms_with_no_defect": "In24 Ga36 Zn12 O102", "side_Å": 12.98, "film's_density_g/cm³": 5.81}, "charge": "−1", "hydrogen_is": "H on metal", "atoms_within_4_Å_of_the_defect_or_described_below,_by_their_numbers_in_this_cell,_xyz_in_Å": "H 174: 0.00 0.00 0.00; Ga 59: 1.32 -0.82 -0.86; In 16: -0.88 -1.38 1.13; O 77: 0.12 -0.46 -2.42; O 98: 0.29 -2.45 -0.30; O 162: 2.22 -0.74 0.88; O 132: -0.01 -0.10 2.58; Ga 56: 1.68 0.57 2.11; O 138: -2.34 -1.48 -0.62; O 155: 0.42 2.40 -1.48; O 74: 1.83 2.08 0.94; Ga 57: -1.54 -1.30 -2.27; O 84: 2.58 0.62 -1.59; O 160: -1.11 2.71 1.29; Ga 33: 0.17 1.34 -2.95; Ga 48: 2.25 2.37 -0.96; O 83: 2.27 -2.07 -1.97; Ga 58: 0.62 3.33 1.52; In 13: -1.25 3.61 -0.63; Ga 46: 0.99 -3.80 0.64; O 129: 0.17 -3.29 2.24; O 161: -2.54 -2.11 2.23", "about_this_form": ["This form came from a search for H on metal, which usually isn't the lowest at this charge: in r²SCAN a hydroxyl beside a metal–metal bond is often lower."], "atoms": [{"line": "O 1s of atom 98", "is": "the most changed O within 4 Å", "neighbours_(and_how_many_O_each_metal_has)": "Ga at 1.79 Å (4 O), Ga at 2.00 Å (5 O), In at 2.13 Å (5 O)", "from_the_defect_Å": 2.48, "in_the_perfect_film": "Ga at 1.82 Å (4 O), Ga at 1.98 Å (5 O), In at 2.10 Å (5 O)", "moved_from_there_Å": 0.18, "initial-state_shift_in_r²SCAN_eV": -0.54, "of_which_the_change_from_the_perfect_film_eV": -0.57, "shift_with_the_hole_eV": {"r²SCAN": -0.47, "LAK": -0.49, "HSE06": -0.48}}, {"line": "Ga 2p of atom 59", "is": "the nearest metal to an H on metal", "neighbours": "O at 1.92, 1.97, 2.00, 2.00 and 2.05 Å; H at 1.78 Å; nearest metal In at 3.01 Å", "from_the_defect_Å": 1.78, "in_the_perfect_film": "O at 1.85, 1.89, 1.90, 1.98 and 1.99 Å; nearest metal Ga at 3.24 Å", "moved_from_there_Å": 0.21, "initial-state_shift_in_r²SCAN_eV": -0.16, "of_which_the_change_from_the_perfect_film_eV": -0.33, "shift_with_the_hole_eV": {"r²SCAN": -0.26, "LAK": -0.25, "HSE06": -0.29}}], "other_atoms_within_4_Å": {"columns": "the atom (and its neighbours), its distance from the defect in Å, its initial-state shift in r²SCAN, and the change in that from the perfect film, in eV", "rows": ["In 16 (5 O and 1 H, was 5 O) 1.99 0.01 -0.23", "O 77 (InGa3, was Ga3) 2.46 0.10 -0.30", "O 162 (InGa2) 2.50 -0.12 -0.41", "O 132 (InGaZn) 2.59 -0.27 -0.41", "Ga 56 (4 O) 2.76 -0.10 0.04", "O 138 (InGa2) 2.84 0.03 -0.24", "O 155 (InGa2) 2.85 -0.45 0.03", "O 74 (Ga3) 2.93 -0.08 -0.04", "Ga 57 (4 O) 3.04 -0.20 -0.10", "O 84 (Ga3) 3.09 0.02 -0.20", "O 160 (In2Ga) 3.20 -0.38 0.04", "Ga 33 (4 O) 3.25 -0.30 -0.06", "Ga 48 (5 O) 3.41 0.21 -0.03", "O 83 (InGa2) 3.65 -0.23 -0.40", "Ga 58 (4 O) 3.71 -0.56 0.01", "In 13 (6 O) 3.87 -0.41 0.05", "Ga 46 (4 O) 3.98 0.14 -0.35", "O 129 (In2GaZn) 3.99 -0.18 -0.32", "O 161 (In2Ga2) 3.99 0.12 -0.09"]}, "initial-state_shifts_in_r²SCAN_of_the_cell's_102_O": {"mean_change_from_the_perfect_film_of_the_12_within_4_Å_eV": -0.24, "greatest_eV": {"here": 1.01, "at_the_same_sites_in_the_perfect_film": 1.0}, "number_over_+0.8_eV": {"here": 1, "at_the_same_sites_in_the_perfect_film": 1}}, "rough_addition_to_the_shifts_beside_the_defect_if_it_were_alone,_with_no_background_or_free_carriers,_as_a_point_charge_in_the_film's_calculated_static_permittivity_eV": -0.2, "mean_seconds_for_one_hole_on_16_vCPUs,_with_the_last_two_starting_from_r²SCAN's_orbitals": {"the start in PBEsol": 284, "r²SCAN": 522, "LAK": 667, "HSE06": 3356}, "run_times": ["r²SCAN ground state, with core levels and field gradients, in VASP, 2 runs (174 to 175 atoms): 697 to 1,000 s each on 16 vCPUs (AMD EPYC).", "single points with a core hole in r²SCAN, then LAK, then HSE06, in VASP, 2 runs (175 atoms): 4,196 to 5,462 s each on 16 vCPUs (Intel Xeon).", "LAK ground state, with core levels and field gradients, in VASP (175 atoms): 687 s on 16 vCPUs (Intel Xeon).", "HSE06 ground state, with core levels and field gradients, in VASP (175 atoms): 3,800 s on 16 vCPUs (AMD EPYC)."]}